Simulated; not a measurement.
{"formula": "Eu", "space_group": "Cmme", "property": "the elastic constants, and the bulk, shear and Young's moduli, in a hybrid", "method": {"name": "small strains in a hybrid, starting from the crystal as relaxed in HSEsol", "program": "dft", "run_in": "HSEsol", "by_quantity": ["elastic constant C₁₁, elastic constant C₁₂, elastic constant C₁₃, elastic constant C₃₃, elastic constant C₄₄, elastic constant C₆₆: HSEsol; in the listed cell's axes, as a mean over any domains of the calculated Cmme structure"], "in_general": "The crystal is strained slightly along each independent direction, in the hybrid that relaxed it and its own magnetic order. Each cell's atoms are relaxed on a coarse k-mesh, and r²SCAN's change of stress on a fine one corrects for that, except in a magnetic or correlated insulator, or where a strain nearly closes r²SCAN's gap. The moduli are Hill's means at 0 K. The DFT code relaxes the crystal and each strained cell's atoms, and gives the stresses. Our own scripts combine them and fit the constants."}, "caution": "Some of these results are doubtful; see the notes after them.", "values": {"bulk_modulus_in_GPa": 13, "shear_modulus_in_GPa": 10, "Young's_modulus_in_GPa": 24}, "structure": {"cell": {"a": 4.728, "b": 6.346, "c": 6.243}, "sites": [["Eu", "4g", 0, 0.25, 0.2404]], "relaxed_in": "HSEsol", "starting_structure": "a measured one from the Crystallography Open Database"}, "notes_on_the_results": {"notes": ["The DFT code strained the relaxed crystal in HSEsol. Its largest moment is 7.26 μB. Its stresses are corrected for a coarse k-mesh by runs of r²SCAN. r²SCAN has next to no gap there, so that correction is rough.", "Elastic constants in GPa (atoms relaxed under strains of about 2%, x along a and y in the plane of a and b): C₁₁ = 17.3, C₁₂ = 10.3, C₁₃ = 10.8, C₂₂ = 30.2, C₂₃ = 0.7, C₃₃ = 28.2, C₄₄ = 5.4, C₅₅ = 17.7, C₆₆ = 18.0.", "A polycrystal, by Hill's mean: bulk modulus 13.2 GPa, shear modulus 9.8 GPa, Young's modulus 23.6 GPa, Poisson's ratio 0.20. The crystal is so anisotropic that the mean is only a rough guide, since Reuss's and Voigt's bounds put the shear modulus between 7.8 and 11.8 GPa.", "With 243 k-points on the coarse mesh in place of 128, the bulk and shear moduli are 13.2 and 9.8 GPa, and single strains' stiffnesses move by up to 3%.", "Held at the hybrid's lattice and not its own, and with its atoms relaxed, r²SCAN gives a bulk modulus of 11.4 GPa and a shear modulus of 8.8 GPa."], "on_the_method": {"caveats": ["The DFT code strained the relaxed crystal in HSEsol. Its largest moment is 7.26 μB. Its stresses are corrected for a coarse k-mesh by runs of r²SCAN.", "r²SCAN has next to no gap there, so that correction is rough.", "With 243 k-points on the coarse mesh in place of 128, the bulk and shear moduli are 13.2 and 9.8 GPa, and single strains' stiffnesses move by up to 3%."]}}, "run_times": {"this_calculation": ["r²SCAN relaxation in a fixed cell for the elastic constants, 7 runs (4 atoms, 2,166 k-points, spin-polarised): from 1.7 min (3 steps) to 6.4 min (5 steps) on 16 vCPUs, summing to 26 min.", "HSEsol relaxation in a fixed cell for the elastic constants, 7 runs (4 atoms, 128 k-points, spin-polarised): from 6.8 min to 16 min (both of those: 4 steps) on 16 vCPUs, summing to 79 min.", "r²SCAN single point for the elastic constants, 13 runs (4 atoms, spin-polarised): from 20 s (128 k-points) to 84 s (243 k-points) on 4 vCPUs, summing to 7.8 min.", "r²SCAN single point for the elastic constants, 7 runs (4 atoms, 2,166 k-points, spin-polarised): 50 s to 2.5 min each on 16 vCPUs, summing to 9.7 min.", "HSEsol single point for the elastic constants, 4 runs (4 atoms, 243 k-points, spin-polarised): 2.8 to 15 min each on 32 vCPUs, summing to 25 min.", "HSEsol single point for the elastic constants, 2 runs (4 atoms, 243 k-points, spin-polarised): 8.0 to 10 min each on 16 vCPUs (AMD EPYC).", "Together these used 49 vCPU-hours."]}}